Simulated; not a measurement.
{"material": "A free film of polar orthorhombic (Pca2₁) ZrO2 with (011) faces, 8 layers of cations thick, at its crystal's own lattice, with 1 × (HCl taken up) on each face of the cell", "series": ["A free film of polar orthorhombic (Pca2₁) ZrO2 with (011) faces, 8 layers of cations thick, at its crystal's own lattice, with both faces ended alike. What changes is the ending.", "A free film of a compound in the phase polar orthorhombic (Pca2₁) with (011) faces, 8 layers of cations thick, at its crystal's own lattice, with 1 × (HCl taken up) on each face of the cell. What changes is the compound.", "A free film of ZrO2 with faces that come from the fluorite cube's {110}, 8 layers of cations thick, at its crystal's own lattice, with 1 × (HCl taken up) on each face of the cell. What changes is the phase and its face.", "A free film of polar orthorhombic (Pca2₁) ZrO2 with (011) faces, 8 layers of cations thick, at its crystal's own lattice, with n × (HCl taken up) on each face of the cell. What changes is the number n."], "method": "Plane-wave PAW DFT in VASP 6.6.1, with static nuclei and a 600 eV cutoff, on a neutral periodic film of Zr16O32Cl2H2 with 14 Å of vacuum and a dipole correction. It was cut from the crystal's r²SCAN+rVV10 structure (indexed on a cell of 5.273, 5.062 and 5.085 Å at 90.0°, 90.0° and 90.0°), with a face of 5.273 × 7.175 Å at 90.0°. Energies are on a 2×1 k-mesh that is shifted off Γ. Levels are on a 2×2 one with Γ, which can miss a band's edge, and so are HSE06's energies, as differences from r²SCAN+rVV10's. One-shot HSE06 is HSE06's energy and levels on r²SCAN+rVV10's orbitals, without self-consistency. There is no vibrational energy, substrate or electrode. The learned potential PET-MAD, with an electrostatic term of ours, relaxed 916 arrangements of a face on 1 cut of the crystal, with the inside held, and then 45 whole films. It also relaxed 2 starts made from the forms that like films take at another thickness or strain, in a smaller cell or in a like compound. With steps from PET-MAD, r²SCAN+rVV10 relaxed 2 structures, and this is the lowest that keeps the phase. The others ended -0.68 eV from it. No larger cell was searched, and no other phase unless this film or a like one fell into it. Every atom was free, with no symmetry. The other functionals' values are single points on that structure and on its crystal's. By our own marks, a film keeps its phase if at most a twentieth of its middle layers' bonds break, as few are new, and as vectors they lie within 0.35 Å of the crystal's on average. A bond that moves by over 1.2 Å counts as broken.", "known_errors": ["We have no measured energy for this sort of ending.", "The crystals' ionisation energies in HSE06, one-shot or self-consistent, against 9 from photoemission on oxides and GaN: 7% off on average (our mark is 10%), and 3 are too large in size; the changes between them are 71% off (mark 50%), and 24 of 27 go the right way. This missed our marks.", "A search with twice the effort, from another seed, found a lower form, by over 0.02 J/m², in 3 of 34 films with an ending or moved ions that keep their phase. The largest gain was 0.09 J/m², or 8% of their mean surface energy.", "The records give the forms so found, but a film with no such start may have missed as much.", "With hydrogen on the faces, the levels depend on which of several nearly tied arrangements is lowest. In 33 of our first 94 watered films with several forms, those within 0.1 eV of each other differed by over 0.5 eV in the vacuum's step, and by up to 1.9 eV, or 30% of an ionisation energy.", "In PBEsol, Quantum ESPRESSO's energies for each area differ from VASP's by 1.1% on average, in 82 of our bare films.", "On average over the 319 of our bare ZrO2 films that had both, one-shot HSE06 differs from self-consistent HSE06 by 0.2% in the energy for each area, +0.05 eV (+0.6%) in the ionisation energy and +0.12 eV (+2.4%) in the gap."], "doubts": ["Some of these results are doubtful; see the notes after them."], "thickness_at_the_crystal's_density_nm": 1.43, "r²SCAN+rVV10_phase": "Of the 81 bonds that its middle has as cut, it has broken 0, and it has made 1 new. As vectors they lie 0.19 Å from the crystal's. The coordination there is 6.4. So it keeps its phase. It is only metastable, as another film that was found lies 0.68 eV a cell (42 meV per cation) lower in r²SCAN+rVV10, at the same lattice. Of the 81 bonds that that one's middle has as cut, it has broken 9, and it has made 8 new. As vectors they lie 0.58 Å from the crystal's. The coordination there is 6.2. So it has left its phase, as it was cut. Of the compound's crystals that we calculated, each turned and strained to fit, the nearest to its middle is tetragonal (P4₂/nmc), with the atoms a root-mean-square 0.20 Å off, and the next is cubic P-43m (the rhombohedral R3m phase before any strain), at 0.27 Å. That is no close fit.", "energies": {"about": "The film's energy over that of its crystal and the gases, for the area of its two faces, so it's their mean. The cell takes up 2 HCl, as free molecules at 0 K.", "excess_energy_J_per_m2": {"r²SCAN+rVV10": 0.916, "r²SCAN": 0.736, "PBEsol": 0.683, "LDA": 0.783, "one-shot HSE06": 0.647, "spread_as_percent_of_the_main_value": 29}, "the_compound's_usual_phase": "monoclinic (P2₁/c)", "the_film's_energy_over_that_phase's_crystal_and_the_gases_meV_per_cation": {"r²SCAN+rVV10": 305.0, "r²SCAN": 267.3, "PBEsol": 253.9, "LDA": 271.3, "one-shot HSE06": 253.3}, "its_own_crystal's_part_of_that_meV_per_cation": {"r²SCAN+rVV10": 34.8, "r²SCAN": 50.0, "PBEsol": 52.3, "LDA": 40.1, "one-shot HSE06": 62.4}, "coverage": "2.64 × (HCl taken up) per nm²", "energy_of_the_change_from_the_bare_film_eV": {"for": "each (HCl taken up)", "r²SCAN+rVV10": -2.412, "r²SCAN": -2.253, "PBEsol": -2.102, "LDA": -2.405, "one-shot HSE06": -2.174, "methods_agree_on_the_sign": "yes"}}, "r²SCAN+rVV10_stress": {"about": "The film's stress beyond its crystal's, as the mean of its two faces. It's positive where a face would shrink, and x is along the cell's first axis.", "excess_stress_N_per_m": {"xx": -0.92, "yy": 0.28, "xy": -0.08}}, "r²SCAN+rVV10_polarisation": {"the_crystal's_bound_charge_by_formal_charges": "0.91 e on each face of the cell (39 μC/cm²), positive on the bottom", "cations'_mean_shift_against_the_anions_along_x_y_and_the_normal_A": {"in_the_crystal": [0.0, 0.205, -0.204], "in_the_film's_middle": [-0.003, 0.188, -0.06]}, "about_that_shift": "The film's is the crystal's, plus the mean change in each middle cation's offset from the centre of the 8 anions that are its nearest in the unstrained crystal.", "that_shift_in_the_middle_along_the_crystal's_as_percent_of_it": 61}, "levels_eV": {"the_top's_vacuum_over_the_bottom's": {"r²SCAN+rVV10": 1.82, "r²SCAN": 1.82, "PBEsol": 1.65, "LDA": 1.68}, "about_the_edges": "Against the vacuum beside each face. The film's own edges are its last filled and first empty levels, wherever in the film they lie. The crystal's edges are those of the bulk, placed by the mean potential at the middle layers' cations, so they leave out surface states and confinement.", "the_film's_own_edges": {"r²SCAN+rVV10": {"top": {"ionisation_energy": 8.18, "electron_affinity": 5.35}, "bottom": {"ionisation_energy": 6.36, "electron_affinity": 3.52}, "gap": 2.83}, "one-shot HSE06": {"top": {"ionisation_energy": 8.87, "electron_affinity": 4.9}, "bottom": {"ionisation_energy": 7.04, "electron_affinity": 3.07}, "gap": 3.97}}, "the_crystal's_edges": {"r²SCAN+rVV10": {"top": {"ionisation_energy": 9.18, "electron_affinity": 4.8}, "bottom": {"ionisation_energy": 7.35, "electron_affinity": 2.97}, "gap": 4.38}, "one-shot HSE06": {"top": {"ionisation_energy": 9.93, "electron_affinity": 4.32}, "bottom": {"ionisation_energy": 8.1, "electron_affinity": 2.49}, "gap": 5.61}}, "change_in_the_crystal's_ionisation_energy_from_the_bare_film_as_the_faces'_mean": {"r²SCAN+rVV10": 2.08, "one-shot HSE06": 2.07, "methods_agree_on_the_sign": "yes"}}, "r²SCAN+rVV10_structure": {"about": "Coordinations are Hoppe's effective ones, with their weighted bond lengths. An anion's charge is Bader's, with its hydrogens'. A face's anions are those down to 1.2 Å under its outer layer of cations.", "space_group_within_0.05_A": "P1", "its_cut_leaves_two_like_faces": false, "the_crystal": {"coordination": 6.8, "bond_A": 2.148, "bader_charge_e": 2.68, "anions": ["4 O on 3 cations at 2.12 Å, -1.33 e", "4 O on 4 cations at 2.19 Å, -1.35 e"]}, "layers_of_cations_from_the_top": {"coordination": [5.8, 6.3, 6.5, 6.3, 6.4, 6.3, 6.9, 5.8], "bond_A": [2.149, 2.135, 2.134, 2.129, 2.133, 2.126, 2.156, 2.14], "bader_charge_e": [2.64, 2.67, 2.68, 2.68, 2.68, 2.67, 2.68, 2.61]}, "spacings_between_them_A": [1.588, 1.934, 1.707, 1.888, 1.734, 1.982, 1.472], "their_changes_from_the_crystal's_percent": [-11.5, 7.8, -4.8, 5.3, -3.3, 10.5, -17.9], "each_face's_anions_and_any_foreign_ones_inside": {"top": ["1 Cl on 1 cation at 2.39 Å, -0.65 e", "1 O on 2 cations at 2.02 Å, -1.26 e", "3 O on 3 cations at 2.10 Å, -1.30 e", "1 OH on 2 cations at 2.20 Å, -0.70 e"], "bottom": ["1 Cl on 1 cation at 2.44 Å, -0.69 e", "3 O on 3 cations at 2.11 Å, -1.30 e", "1 OH on 2 cations at 2.21 Å, -0.72 e"]}, "cell_A": [[5.273, 0.0, 0.0], [0.0, 7.175, 0.0], [0.0, 0.0, 31.2]], "fractional_positions": {"Cl": "0.5831 0.2464 0.7753; 0.9088 0.9007 0.2247", "H": "0.1609 0.9395 0.7227; 0.6557 0.6807 0.2717", "O": "0.3390 0.9562 0.7146; 0.2761 0.4975 0.7012; 0.8350 0.8928 0.6992; 0.7468 0.4643 0.6924; 0.1444 0.2158 0.6579; 0.6344 0.1546 0.6444; 0.2320 0.7485 0.6428; 0.7278 0.7086 0.6325; 0.3452 0.4694 0.5955; 0.8587 0.3989 0.5877; 0.2711 0.0012 0.5842; 0.7738 0.9674 0.5789; 0.1473 0.7215 0.5386; 0.6482 0.6610 0.5282; 0.2240 0.2486 0.5253; 0.7205 0.2162 0.5214; 0.3599 0.9680 0.4824; 0.8645 0.9135 0.4693; 0.2949 0.5001 0.4680; 0.7888 0.4665 0.4652; 0.1451 0.2206 0.4256; 0.6384 0.1542 0.4101; 0.2297 0.7517 0.4093; 0.7237 0.7181 0.4053; 0.8463 0.4139 0.3611; 0.3262 0.4693 0.3585; 0.2738 0.0087 0.3530; 0.7742 0.9618 0.3437; 0.1906 0.7326 0.3034; 0.6870 0.6255 0.2995; 0.7924 0.2376 0.2921; 0.2739 0.2419 0.2920", "Zr": "0.4687 0.2504 0.7011; 0.5331 0.7170 0.6904; 0.0243 0.4888 0.6478; 0.9598 0.9763 0.6420; 0.4651 0.7457 0.5834; 0.5249 0.2281 0.5825; 0.9760 0.4751 0.5285; 0.0238 0.9966 0.5279; 0.4807 0.2386 0.4685; 0.5361 0.7309 0.4669; 0.0322 0.4983 0.4162; 0.9699 0.9843 0.4080; 0.4727 0.7512 0.3531; 0.5480 0.2287 0.3441; 0.0409 0.4658 0.3077; 0.0387 0.0114 0.2951"}}, "notes_on_the_results": {"doubts": ["By formal charges, the crystal's polarisation and any moved ions leave over 11 μC/cm² on each face. So its energy and stress include those of the field and the changed polarisation throughout it, and aren't its faces' own.", "Any faces with which it leaves its phase are passed over, so its faces needn't be those that it has at other thicknesses.", "The bare film that its change counts from is only metastable, 0.37 J/m² over one that has left the phase, in r²SCAN+rVV10.", "No barrier towards the lower film was calculated, so this one may only rest on a shoulder on the way there."]}, "run_times": ["a crystal's r²SCAN+rVV10 relaxation in VASP, with steps from PET-MAD, 10 runs (12 to 24 atoms): 274 to 1,537 s each on 16 vCPUs (AMD EPYC, Intel Xeon).", "a search of the faces with the learned potential PET-MAD, 5 runs (48 to 52 atoms): 338 to 657 s each on 16 vCPUs (AMD EPYC, Intel Xeon).", "a film's r²SCAN+rVV10 relaxation in VASP, with steps from PET-MAD, 8 runs (48 to 52 atoms): 607 to 2,291 s each on 16 vCPUs (AMD EPYC, Intel Xeon).", "relaxations with the learned potential PET-MAD, 3 runs (48 to 52 atoms): 50 to 73 s each on 8 vCPUs (AMD EPYC, Intel Xeon).", "a film's single points in VASP, in r²SCAN+rVV10, r²SCAN, PBEsol and the LDA, with Bader's charges by critic2, 2 runs (48 to 52 atoms): 622 to 848 s each on 16 vCPUs (AMD EPYC, Intel Xeon).", "a film's one-shot HSE06 single point in VASP, after one in r²SCAN+rVV10, 2 runs (48 to 52 atoms): 748 to 1,474 s each on 16 vCPUs (AMD EPYC).", "a crystal's single points in VASP, in r²SCAN+rVV10, r²SCAN, PBEsol and the LDA, with Bader's charges by critic2 (12 atoms): 174 s on 8 vCPUs (AMD EPYC).", "a crystal's one-shot HSE06 single point in VASP, after one in r²SCAN+rVV10, 3 runs (12 atoms): 171 to 197 s each on 8 vCPUs (AMD EPYC).", "a crystal's single points in VASP, in r²SCAN+rVV10, r²SCAN, PBEsol and the LDA, with Bader's charges by critic2, 2 runs (12 atoms): 179 to 240 s each on 16 vCPUs (AMD EPYC).", "a film's HSE06 single point in VASP, after one in r²SCAN+rVV10 (48 atoms): 6,086 s on 32 vCPUs (AMD EPYC).", "a crystal's HSE06 single point in VASP, after one in r²SCAN+rVV10 (12 atoms): 850 s on 32 vCPUs (AMD EPYC).", "a crystal's r²SCAN+rVV10 relaxation in VASP, with steps from PET-MAD, 2 runs (12 atoms): 330 to 446 s each on 8 vCPUs (Intel Xeon).", "a molecule's r²SCAN+rVV10 relaxation in VASP, and its single points in the other functionals (2 atoms): 239 s on 16 vCPUs (AMD EPYC)."]}